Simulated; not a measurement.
{"step": "CH2C(CH2)N* → CH2CN* + CH2*", "covered_by": "Si*, 18 in the cell, or 15.6 a nm²", "face": "NiSi₂(111)", "about": "Part of a network of reactions for the thermal atomic layer deposition of NiSi2 on itself. The slab was cut from the crystal at rev-vdW-DF2's lattice (a = 5.437 Å), and is 10.9 Å thick, with its lowest 50% of atoms held and Si outermost. In rev-vdW-DF2 it had the lowest surface energy of 18 endings of 9 low-index faces that aren't polar, each in its smallest cell, at chemical potentials midway between those of the film's equilibria with its two neighbouring solids. In rev-vdW-DF2's tests of this slab with Cl, CO and an adatom, a finer k-mesh than the energies' moved an energy of adsorption by up to 0.02 eV (2.5%), a wider cell (where the site was the same) by 0.009 eV (1.1%), and more held layers by 0.01 eV (1.2%), where the percentages are of those energies' mean size.", "method": "Plane-wave PAW DFT in our DFT code. rev-vdW-DF2 made the structures and vibrations, from starts that learned potentials proposed, and r²SCAN+rVV10, optB88-vdW and RPBE are single points on those structures. optB88-vdW is close kin to rev-vdW-DF2, so their agreement shows little. RPBE has no dispersion, so it binds large fragments too weakly, to the slab and to each other. A star marks what is adsorbed. Energies are electronic, with no zero-point energy unless they say so. PET-MAD ran with D3 dispersion. The slab is Ni36Si72, with its lowest 54 atoms held, in a cell of 1.15 nm² by 32.5 Å, with a dipole correction. Its k-mesh is 2×2 shifted for structures and 3×3 shifted for energies, which are extrapolated from a Gaussian smearing of 0.2 eV. Each energy had a search for lower electronic states. rev-vdW-DF2's also tested for a magnet, and the other methods have spin only where it found one. In a bond or a structure the slab's atoms are marked (s) and the layer's (l), and z is from the slab's highest atom under the layer alone. Atoms count as bonded within 1.22 times the sum of their covalent radii plus 0.1 Å, and hollows of different stacking aren't told apart. Wavenumbers are with the slab held still, so by the reduced mass the stretch of a bond to one of its atoms is too low, by up to about half where that atom is much the lighter. The layer is held still too, so the stretch of a heavy atom's bond to one of its light atoms can be several times too low. The layer serves as the surface. Its atoms stay near their places in the lowest arrangement found in which all touch the slab, and none of the slab's moves by over about 1.8 Å. Each energy is taken against that layer alone. Whatever the equation names is added to the whole layer. Whether such a layer would form, or last at a process's temperature, isn't tested here. Each reactant and product is at its lowest found, in a cell of its own with the whole layer.", "the_layer_alone_in_rev-vdW-DF2": {"copies_by_their_bonds": {"Si to 1 Ni and 3 Si": 9, "Si to 1 Si": 9}, "contacts_of_bonding_length_between_copies": {"Si–Si": 27}}, "search": "The learned potential PET-MAD began 18 scans and 40 guesses with the bonds half made, and refined the lowest. DFT tried 3 of its lowest paths, and a lower one may exist. Moves between sites are taken to be faster than the step.", "known_errors": ["Against 15 barriers of small molecules on Ru, Rh, Ir and NiAl, derived from measurements (three are those of functionals that match molecular beams, one of them RPBE), the mean absolute error was 0.41 eV (46% of the mean size) in rev-vdW-DF2, 0.50 (55%) in r²SCAN+rVV10, 0.35 (39%) in optB88-vdW and 0.16 (18%) in RPBE. On average rev-vdW-DF2 put the 7 from the gas 0.56 eV (77%) too low, the 5 splittings on the surface 0.29 eV (31%) too low and the 3 recombinations 0.28 eV (22%) too high. In rev-vdW-DF2, 29 differences between them of over 0.2 eV (0.87 on average) were 58% off, and 86% had the right sign. So rev-vdW-DF2 missed our pass mark (0.2 eV and 25%, with differences under 50% off and 85% right in sign). RPBE met it. Trends between faces are barely tested. No measured case had a halogen, a precursor or a large ligand, or was on Mo or a silicide.", "That check is of clean faces. Among spectators only two values were checked, water's binding among O on Ru and CO's barrier to burning among O on Rh (with 0.44 of a layer, against the measured 0.5), and the mean absolute error was 0.18 eV (20% of the mean size) in rev-vdW-DF2, 0.33 (37%) in r²SCAN+rVV10, 0.18 (21%) in optB88-vdW and 0.27 (30%) in RPBE. These are too few for a pass.", "A lower arrangement may exist. A fragment that is no step's reactant has seldom had such a start.", "Of 161 random states and tops on covered faces, a search twice as long from another seed found one lower by over 0.1 eV for 29 (18%), by 1.12 eV at most, and only a higher one for 25. It found one for 1 of the 2 that had none.", "In 14 random cases with no spin in the narrower cells, VASP's r²SCAN+rVV10 gave the saddles' heights over their two ends within 0.008 eV of this program's on average (1.0% of their mean size), and 0.04 eV at worst."], "outcome": "The top is a saddle that was converged on DFT's forces, with a negative curvature along its mode. DFT relaxations from its two sides gave the structures before and after it. Those could stop at 0.05 eV/Å, so either may be a shelf and no true minimum.", "top_above_the_reactants_eV": {"covered": {"rev-vdW-DF2": 1.99, "r²SCAN+rVV10": 2.22, "optB88-vdW": 1.93, "RPBE": 1.95, "range": "0.29 eV, 14% of their mean size (0.29 eV without RPBE)"}, "clean": {"rev-vdW-DF2": 1.84, "r²SCAN+rVV10": 1.87, "optB88-vdW": 1.89, "RPBE": 1.9}}, "top_above_the_products_eV": {"covered": {"rev-vdW-DF2": 1.28, "r²SCAN+rVV10": 1.37, "optB88-vdW": 1.31, "RPBE": 1.56, "range": "0.28 eV, 20% of their mean size (0.09 eV without RPBE)"}, "clean": {"rev-vdW-DF2": 0.63, "r²SCAN+rVV10": 0.59, "optB88-vdW": 0.69, "RPBE": 0.8}}, "reaction_energy_eV": {"covered": {"rev-vdW-DF2": 0.71, "r²SCAN+rVV10": 0.85, "optB88-vdW": 0.61, "RPBE": 0.4, "range": "0.45 eV, 70% of their mean size (0.24 eV without RPBE)", "signs": "agree"}, "clean": {"rev-vdW-DF2": 1.21, "r²SCAN+rVV10": 1.29, "optB88-vdW": 1.2, "RPBE": 1.1}}, "rise_of_the_top_from_the_clean_face_eV": {"rev-vdW-DF2": 0.36, "r²SCAN+rVV10": 0.59, "optB88-vdW": 0.04, "RPBE": 0.34, "range": "0.55 eV, 165% of their mean size (0.55 eV without RPBE)", "signs": "agree"}, "rates": {"about": "By transition-state theory, at kT/h over the highest in free energy of the top and the two sides, with no tunnelling, diffusion or count of equivalent paths. Where two fragments meet, a constant is per site, and is to be multiplied by both coverages. The adsorbate's atoms vibrate harmonically on a rigid slab, with imaginary modes and those under 50 cm⁻¹ raised to that, which understates the entropy of what is loosely bound. They leave out the layer's own vibrations and the entropy of its arrangements.", "°C": [200, 300, 400], "forward": {"rev-vdW-DF2_zero_point_change_to_the_top_eV": -0.15, "rev-vdW-DF2_prefactor_over_the_top_at_300_°C_per_s": "1.0e+14", "log10_rate_constant_per_s": {"rev-vdW-DF2": [-5.7, -2.1, 0.4], "r²SCAN+rVV10": [-8.2, -4.2, -1.3], "optB88-vdW": [-5.1, -1.6, 0.9], "RPBE": [-5.3, -1.8, 0.7], "range": [3.1, 2.6, 2.2], "range_without_RPBE": [3.1, 2.6, 2.2]}}, "backward": {"rev-vdW-DF2_zero_point_change_to_the_top_eV": -0.07, "rev-vdW-DF2_prefactor_over_the_top_at_300_°C_per_s": "1.2e+12", "log10_rate_constant_per_s": {"rev-vdW-DF2": [-0.8, 1.5, 3.1], "r²SCAN+rVV10": [-1.8, 0.7, 2.4], "optB88-vdW": [-1.2, 1.1, 2.8], "RPBE": [-3.8, -1.0, 1.0], "range": [3.0, 2.5, 2.1], "range_without_RPBE": [1.0, 0.8, 0.7]}}}, "in_rev-vdW-DF2": {"apart": {"CH2C(CH2)N*": "C to 1 Si (×2); N to 1 Si", "CH2*": "C to 2 Si", "CH2CN*": "C to 1 Si"}, "along_the_path": {"before": {"eV_against_the_top_on_the_structures_mesh": -1.89, "parting_C4–C5_Å": 1.5, "bonded": "C to 1 Si (×2); N to 1 Si"}, "top": {"eV_against_the_top_on_the_structures_mesh": 0.0, "parting_C4–C5_Å": 2.77, "bonded": "C to 1 Si (×2); N to 1 Si"}, "after": {"eV_against_the_top_on_the_structures_mesh": -0.06, "parting_C4–C5_Å": 3.35, "bonded": "C to 1 Si (×2); N to 1 Si"}}, "at_the_top": {"bonds_to_the_slab_Å": {"C1–Si(l)": [2.01], "C5–Si(l)": [1.78], "N8–Si(l)": [1.89]}, "own_bonds_Å": {"C1–H2": 1.1, "C1–H3": 1.09, "C1–C4": 1.43, "C5–H6": 1.09, "C5–H7": 1.09, "C4–N8": 1.19}, "bader_charge_e": -1.9, "bader_charges_e": {"C1": -0.43, "H2": 0.08, "H3": 0.09, "C4": 0.84, "C5": -1.06, "H6": 0.02, "H7": 0.03, "N8": -1.47}, "work_function_eV": {"the_layer_alone": 4.77, "with_it": 4.22}, "wavenumbers_cm-1": "216i 112 128 162 202 288 340 383 409 490 592 661 678 692 948 1008 1070 1315 1359 1973 2935 3019 3055 3113", "structure_Å": "C1 0.00 0.00 4.80; H2 -0.99 0.34 5.17; H3 0.38 -0.84 5.39; C4 0.91 1.10 4.73; C5 3.35 -0.23 4.83; H6 3.53 -1.02 5.56; H7 3.52 0.79 5.20; N8 1.33 2.13 4.31; Si(l) -0.20 -0.61 2.90; Si(l) 3.52 -0.63 3.10; Si(l) 1.63 2.43 2.46"}}, "doubts": ["Some of these results are doubtful; see the notes after them."], "notes_on_the_results": {"doubts": ["CH2C(CH2)N* moves an atom of the slab or the layer by 1.4 Å, so it doesn't simply lie on the face as that was cut.", "CH2* moves an atom of the slab or the layer by 1.42 Å, so it doesn't simply lie on the face as that was cut.", "In rev-vdW-DF2 1 of 6 starts of CH2* didn't stay as they were. The lowest of those moved an atom of the surface by 2.0 Å, 0.26 eV below the given state, which may be short-lived.", "CH2CN* moves an atom of the slab or the layer by 1.34 Å, so it doesn't simply lie on the face as that was cut.", "The top moves distant atoms of the slab or the layer by up to 0.72 Å, so its energy may include a change of the face itself.", "In rev-vdW-DF2 the minimum just after the top is shallow, and lies about 1.21 eV above the products' own states. The way on from there wasn't followed, so the barrier may be too low."]}, "run_times": ["a search for a fragment's layers with the learned potential PET-MAD (129 atoms): 3,088 s on 16 vCPUs (AMD EPYC).", "anneals by molecular dynamics, and relaxations with a learned potential, and not DFT (126 atoms): 99 s on one shared H100.", "relaxations with a learned potential, and not DFT (126 atoms): 1 s on one shared H100.", "rev-vdW-DF2 relaxation of a slab in our DFT code, 2 runs (126 atoms): 89 to 140 s each on 16 vCPUs (AMD EPYC).", "rev-vdW-DF2 single point on a slab in our DFT code, with a search for lower electronic states, 4 runs (126 to 134 atoms): 61 to 525 s each on 16 vCPUs (AMD EPYC, Intel Xeon).", "a search for a fragment's poses with the learned potential PET-MAD (134 atoms): 1,056 s on 16 vCPUs (AMD EPYC).", "a search for a step's saddles with the learned potential PET-MAD (134 atoms): 1,919 s on 16 vCPUs (AMD EPYC).", "rev-vdW-DF2 search for a saddle and its ends in our DFT code, with the learned potential PET-MAD choosing the steps (134 atoms): 1,492 s on 16 vCPUs (AMD EPYC).", "r²SCAN+rVV10 single point on a slab in our DFT code, with a search for lower electronic states, 2 runs (126 to 134 atoms): 257 to 262 s each on 16 vCPUs (AMD EPYC).", "optB88-vdW single point on a slab in our DFT code, with a search for lower electronic states, 2 runs (126 to 134 atoms): 178 to 243 s each on 16 vCPUs (Intel Xeon).", "RPBE single point on a slab in our DFT code, with a search for lower electronic states, 2 runs (126 to 134 atoms): 45 to 87 s each on 16 vCPUs (AMD EPYC, Intel Xeon).", "rev-vdW-DF2 force constants of an adsorbate by finite differences in our DFT code, 2 runs (134 atoms): 547 to 607 s each on 16 vCPUs (AMD EPYC)."]}